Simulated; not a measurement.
{"formula": "CdSiSb2", "space_group": "I-42d", "property": "self-trapping of a carrier as a small polaron", "of": {"carrier": "hole"}, "method": {"name": "r²SCAN+rVV10 supercell at one k-point, searched from several distortions in PBEsol, with the carrier's self-interaction avoided by taking its energy from an orbital of the distorted, neutral cell and its forces from a run with a twentieth of it", "program": "VASP 6.6.1, with our DFT code for the permittivities", "known_error": "In 34 cases in oxides and halides, of which only three were free holes, it agreed with measurement on whether a carrier traps itself."}, "notes": ["The values leave out spin–orbit coupling.", "The remaining notes are on the crystal's structure and ground state.", "Without spin–orbit coupling, a narrow gap in r²SCAN+rVV10 of a compound of Sb, Te, Hg or Tl can be too wide as well as too narrow.", "With spin–orbit coupling a gap in r²SCAN+rVV10 is usually too narrow, so it needn't be nearer the real one than the gap without."], "caution": "Some of these results are doubtful; see the notes after them.", "values": {"trapping_energy_eV": 0.0}, "structure": {"cell": {"a": 6.318, "c": 11.984}, "sites": [["Cd", "4a", 0, 0, 0], ["Si", "4b", 0, 0, 0.5], ["Sb", "8d", 0.2788, 0.25, 0.125]], "relaxed_in": "r²SCAN+rVV10", "starting_structure": "a calculated one from the Alexandria database"}, "ground_state": {"method": "r²SCAN+rVV10", "program": "our DFT code", "energy_above_hull_meV_per_atom": 79, "magnetic_order": "none"}, "notes_on_the_results": {"notes": ["The supercell has 48 atoms, and its images lie 11.6 Å apart. In that cell, at one mean-value k-point, away from Γ, VASP relaxed one starting distortion with PBEsol, in which it never bound the hole, and then that one with r²SCAN+rVV10. In r²SCAN+rVV10, at that k-point, the undistorted cell's highest filled orbital is 74% on Sb, 15% on Cd and 11% on Si, counting only what lies within spheres about the atoms.", "No self-trapped hole was found. From the likeliest starting structure it spread too far to count as localised in both functionals, even when the forces that it exerts on the atoms were artificially increased. So the trapping energy is given as 0. A large polaron, wider than the cell, isn't ruled out.", "A starting distortion around a single atom was calculated for Sb, and for no other element. The valence-band top is mixed with Cd's 4d levels, which r²SCAN+rVV10 puts too high. That favours a free hole, so a hole that would trap itself may have been missed."]}, "run_times": {"this_property": ["Our DFT code, r²SCAN single point, 2 runs (8 atoms): 6 s (36 k-points) and 9 s (200 k-points) on 4 vCPUs (AMD EPYC).", "Our DFT code, r²SCAN single point with band energies, 2 runs (8 atoms, 5×5×5 k-mesh): 9 s (bands at 3 k-points) and 19 s (bands at 61 k-points) on 4 vCPUs (AMD EPYC).", "Our DFT code, r²SCAN DFPT Γ-point phonons, permittivity and Born charges with their ground state (8 atoms, 200 k-points, further k-points of its own for the field's response): 1.9 min on 16 vCPUs (Intel Xeon)."]}}